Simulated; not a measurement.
{"step": "H in the O vacancy + H on a nearby anion → the vacancy + H₂, in a cell of charge +2", "site": "a vacancy of O", "place": "0.5 Å into the amorphous La₂O₃ from interface 1, amorphous La₂O₃ under amorphous SiO₂", "stack": "amorphous La₂O₃ on amorphous SiO₂", "series": ["the reactions of one O vacancy (at O64, a vacancy of O) in a stack of amorphous La₂O₃ on amorphous SiO₂, by the reagent", "the step H in the O vacancy + H on a nearby anion → the vacancy + H₂, in a cell of charge +2, at the O vacancy of amorphous SiO₂ in a stack of amorphous La₂O₃ on amorphous SiO₂, by its depth at interface 1, amorphous La₂O₃ under amorphous SiO₂"], "model": "The clean cell has 195 atoms and is 11.0 × 11.0 Å in the plane. It repeats 13 Å of amorphous La₂O₃ and 13 Å of amorphous SiO₂, with no vacuum. The periodic stack has 13 Å of amorphous La₂O₃ and 13 Å of amorphous SiO₂, with two abrupt interfaces and no hydrogen. Both glasses were melted and quenched together, with walls to keep their cations from mixing, on the learned potential NEP89, and then annealed on the learned potential PET-MAD, while a restraint kept the layers from polarising along the normal. This one was chosen from 8 that r²SCAN relaxed, by their energies, gaps, built-in fields and odd coordinations. r²SCAN aged it by keeping whichever of 280 local disturbances lowered it, and relaxed its atoms and its period at a fixed area. It is one model of many possible local structures.", "method": "Plane-wave PAW DFT in our DFT code, with waves that fade out about a cutoff of 510 eV and end at 561, the one k-point (¼, ¼, ¼) and 0.01 eV of Gaussian smearing. A model of springs sketched routes for this step, with its possible partners and the sides from which they meet. PET-MAD and another learned potential followed those, and proposed 7 routes. The meta-GGA r²SCAN took a single point at each one's top, and relaxed the ends of each, with all atoms free in a fixed lattice. It ran a climbing-image nudged elastic band of five inner images on 2 of them, and the one with about the lowest top is given, with a preference for the named bonds and for low ends. The screened hybrid HSE06 then relaxed that route's ends and band again. The values in the double range-separated hybrid HISS are single points on HSE06's structures. A charge's periodic images are removed by this study's own solution of Komsa and Pasquarello's model for layered dielectrics. In each structure that model's Gaussian charge was moved across the layers by its fitted dipole over that charge, and by 4 Å at most. The dipole was fitted again there, and that correction is the one used unless it gave a lower energy. A band edge is the bulk's in the same functional, lined up by the potential in its layer. Every functional's start, top and end were solved with a search for lower electronic states. This is one step at one site of one model, and another mechanism can be lower. The energies have no vibrations, tunnelling or temperature.", "known_errors": "Against 10 measured activation energies of H₂'s reaction with dangling bonds and of the H's loss, with zero-point terms, HSE06 was 0.35 eV off on average (16% of their size). That missed our marks, but beat predicting no change between like cases. The others' mean misses were: HISS 0.36 eV (17%), r²SCAN 0.39 eV (18%). At the Si and Ge of a channel, its barriers counted from H₂ in the gas were on average 0.33 eV too low (21%), and its energies to free an H atom 0.48 eV too high (18%). Some of the measured barriers count from H₂ dissolved in the oxide, which could move that first error by 0.1 eV (6%) either way. Those are all in Si, SiGe, SiC or SiO₂, and no other material's, passivant's or step's energy was checked. In 162 cases drawn at random, a wider search from another seed found a top over 0.1 eV lower in r²SCAN for 11, by up to 1.05 eV (65% of its barrier). In 124 cases, VASP's r²SCAN barrier on the same structures differed by 0.01 eV on average (0.9%).", "notes": ["In HSE06 and r²SCAN the end lies under 0.03 eV below the top, and so is hardly a minimum.", "In HSE06 the path from the end has to climb at least 2.32 eV out of a well past the top, which is more than its barrier. So no rate is given that way.", "In HSE06 the path passes a well of at least 2.32 eV, so it is more than one step, and only one of its tops was climbed.", "In r²SCAN the path from the end has to climb at least 1.33 eV out of a well past the top, which is more than its barrier. So no rate is given that way.", "In r²SCAN the path passes a well of at least 1.33 eV, so it is more than one step, and only one of its tops was climbed.", "The two paths differ in whether La1–H196, La31–O89 and La8–O81 change, so some of the functionals' spread may come from that."], "conventions": "The reaction energy is the end's less the start's. Each is this route's own local minimum, with the reactants or the products side by side, and their lowest form can lie well under it. Atoms keep their numbers in the clean stack, but for added ones and the site's own H, which follow those, and z runs across the layers. Each near atom is given in one periodic image, so a bond may cross the cell's edge. An IAO charge is an atom's charge in our DFT code's intrinsic atomic orbitals. This thin cell's gap is wider than the bulk's, so it can hold a carrier on atoms that it would leave in a thick layer.", "bonds_in_HSE06": {"broken": ["La1–H196", "La17–O142", "La24–O62", "Si107–H196", "O126–H197"], "formed": ["La17–O89", "La31–O126", "H196–H197"]}, "barrier_eV": {"HSE06": 3.78, "HISS": 3.93, "r²SCAN": 3.59}, "reverse_barrier_eV": {"HSE06": 0.01, "HISS": 0.01, "r²SCAN": 0.02}, "reaction_energy_eV": {"HSE06": 3.77, "HISS": 3.92, "r²SCAN": 3.57}, "agreement_of_the_functionals": {"spread_of_the_barrier": "0.34 eV, or 9% of HSE06's barrier", "all_give_the_reaction_energy_one_sign": true}, "paths": {"HSE06": {"distance_along_it_angstrom": [0.0, 2.52, 5.15, 7.22, 9.95, 13.86, 14.38], "uncorrected_energy_eV": [0.0, 1.73, 1.95, 2.36, 0.03, 3.63, 3.63], "lengths_angstrom": {"La1–H196": [2.62, 2.64, 3.86, 3.43, 2.6, 2.97, 2.97], "La17–O89": [4.48, 3.53, 4.24, 2.44, 3.8, 2.43, 2.43], "La17–O142": [2.48, 2.51, 2.38, 3.36, 2.37, 3.52, 3.51], "La24–O62": [3.12, 3.31, 2.62, 3.64, 3.03, 3.45, 3.43], "La31–O126": [3.86, 2.73, 2.6, 2.62, 2.75, 2.48, 2.5], "La34–H196": [3.45, 3.23, 2.78, 2.72, 3.51, 3.97, 3.92], "Si107–H196": [1.48, 1.49, 2.55, 1.98, 1.49, 4.02, 4.29], "O126–H197": [0.96, 3.4, 3.61, 3.65, 3.12, 2.42, 2.71], "H196–H197": [2.11, 2.19, 2.1, 1.92, 2.0, 0.75, 0.75]}}, "r²SCAN": {"distance_along_it_angstrom": [0.0, 2.31, 4.88, 6.92, 9.11, 12.72, 13.4], "uncorrected_energy_eV": [0.0, 0.05, 1.56, 1.16, 0.23, 3.46, 3.44], "lengths_angstrom": {"La1–H196": [2.64, 2.6, 2.65, 3.48, 2.62, 2.95, 2.91], "La8–O81": [3.32, 2.89, 2.71, 2.73, 2.74, 2.76, 2.77], "La17–O89": [4.77, 4.39, 2.51, 2.46, 2.67, 2.46, 2.47], "La17–O142": [2.5, 2.37, 3.2, 3.28, 2.82, 3.32, 3.31], "La24–O62": [2.93, 2.61, 3.46, 3.37, 3.34, 3.4, 3.37], "La31–O89": [3.02, 3.7, 4.65, 4.69, 4.71, 4.63, 4.64], "La31–O126": [3.8, 2.7, 2.69, 2.7, 2.74, 2.53, 2.55], "La34–H196": [3.36, 3.35, 3.19, 2.83, 3.51, 3.96, 3.9], "Si107–H196": [1.48, 1.49, 1.49, 2.05, 1.49, 3.91, 4.25], "O126–H197": [0.97, 3.08, 3.46, 3.42, 3.25, 2.34, 2.72], "H196–H197": [2.13, 2.11, 2.01, 1.24, 1.84, 0.75, 0.75]}}}, "hydrogen's_vibrations_in_r²SCAN": {"moving_atoms_with_all_others_held": ["H196", "H197"], "harmonic_modes_per_cm": {"start": [503, 668, 822, 919, 2214, 3620], "top": ["154i", 370, 416, 583, 759, 4233], "end": [273, 339, 421, 539, 687, 4270]}, "zero_point_energy_to_add_eV": {"barrier": {"H": -0.148, "D": -0.105}, "reverse_barrier": {"H": -0.011, "D": -0.007}, "reaction_energy": {"H": -0.137, "D": -0.097}}}, "rates": {"about": "Estimates as (kT/h) exp(−barrier/kT), with any zero-point term above, and with no entropy or tunnelling. They are for atoms that already lie as at that end, so the supply of a reactant isn't in them. A barrier under 0.15 eV has none, nor has a path with no top between its ends, or an end that is held or that lies over a dip. The isotope ratio is from the harmonic partition functions of the modes above. An error of 0.1 eV is a factor of 18 at 125 °C, and of 6 at 400 °C.", "forward at 125 °C": {"log10_per_second": {"HSE06": -33.1, "HISS": -35.0, "r²SCAN": -30.6}, "spread_in_decades": 4.4, "rate_over_that_with_D_for_every_moving_H": 3.0}, "forward at 400 °C": {"log10_per_second": {"HSE06": -14.0, "HISS": -15.2, "r²SCAN": -12.6}, "spread_in_decades": 2.6, "rate_over_that_with_D_for_every_moving_H": 1.9}}, "electrons_in_HSE06": {"gap of amorphous La₂O₃, eV": 4.72, "start": {"iao_charges": {"H196": -0.24, "H197": 0.37, "Si107": 1.62, "La1": 1.11, "La34": 1.16, "O126": -0.78}, "localised orbitals over the valence edge of amorphous La₂O₃": [{"eV": 5.05, "spin": "both", "filling": 0.0, "largest_shares": {"La1": 0.09, "La25": 0.07, "H196": 0.07, "La21": 0.05}}]}, "top": {"iao_charges": {"H196": 0.04, "H197": 0.01, "Si107": 1.88, "La1": 1.07, "La34": 1.16, "O126": -0.74}, "localised orbitals over the valence edge of amorphous La₂O₃": [{"eV": 3.5, "spin": "both", "filling": 0.0, "largest_shares": {"Si107": 0.34, "O185": 0.12, "O38": 0.1, "O180": 0.08}}]}, "end": {"iao_charges": {"H196": 0.04, "H197": 0.03, "Si107": 1.88, "La1": 1.07, "La34": 1.15, "O126": -0.74}, "localised orbitals over the valence edge of amorphous La₂O₃": [{"eV": 3.51, "spin": "both", "filling": 0.0, "largest_shares": {"Si107": 0.34, "O185": 0.12, "O38": 0.1, "O180": 0.08}}]}}, "ends_in_HSE06": {"start": [{"atom": "H196", "bonds_angstrom": {"Si107": 1.482, "La1": 2.617}, "bond_angles_degrees": [139.9]}, {"atom": "H197", "bonds_angstrom": {"O126": 0.963}}, {"atom": "Si107", "bonds_angstrom": {"H196": 1.482, "O38": 1.6, "O185": 1.612, "O180": 1.624}, "bond_angles_degrees": [104.4, 105.4, 106.5, 108.7, 110.9, 120.5]}, {"atom": "La1", "bonds_angstrom": {"O70": 2.2, "O167": 2.275, "O126": 2.394, "O157": 2.457, "H196": 2.617, "O84": 2.64}}, {"atom": "La34", "bonds_angstrom": {"O89": 2.239, "O190": 2.426, "O62": 2.441, "O63": 2.52, "O45": 2.545, "O126": 2.749}}, {"atom": "O126", "bonds_angstrom": {"H197": 0.963, "La1": 2.394, "La20": 2.741, "La34": 2.749}, "bond_angles_degrees": [94.4, 95.3, 95.5, 108.8, 114.5, 139.0]}], "end": [{"atom": "H196", "bonds_angstrom": {"H197": 0.749}}, {"atom": "H197", "bonds_angstrom": {"H196": 0.749}}, {"atom": "Si107", "bonds_angstrom": {"O38": 1.542, "O180": 1.558, "O185": 1.571}, "bond_angles_degrees": [117.6, 118.7, 123.5]}, {"atom": "La1", "bonds_angstrom": {"O126": 2.216, "O70": 2.217, "O167": 2.349, "O157": 2.51, "O84": 2.774}}, {"atom": "La34", "bonds_angstrom": {"O89": 2.356, "O190": 2.369, "O62": 2.456, "O126": 2.497, "O63": 2.543, "O45": 2.595}}, {"atom": "O126", "bonds_angstrom": {"La1": 2.216, "La34": 2.497, "La31": 2.499, "La20": 3.017}, "bond_angles_degrees": [98.4, 100.4, 101.3, 109.3, 113.8, 132.0]}]}, "near_atoms_in_HSE06_angstrom": {"start": {"H197": [-1.2, 0.11, 0.52], "H196": [-1.19, -0.08, 2.62], "O126": [-1.15, -0.82, 0.28], "O88": [1.08, -0.74, -2.35], "La1": [0.15, -2.16, 1.78], "O166": [0.18, 2.31, 1.61], "O167": [2.19, -1.21, 1.47], "O146": [-1.26, 1.93, -1.7], "La20": [-1.42, -0.41, -2.42], "O74": [2.62, 1.34, 0.09], "La4": [0.75, 2.89, -0.73], "La12": [3.0, -1.19, -0.81], "O190": [-3.62, 1.11, 0.88], "O89": [-3.28, -1.55, -1.42], "La17": [-3.1, 2.86, -0.67], "La34": [-3.81, -1.3, 0.74], "Si94": [-0.9, 3.21, 2.39], "O70": [-0.13, -4.2, 0.99], "La31": [-1.48, -4.41, -1.12], "Si107": [-1.45, 0.67, 3.87], "O185": [-0.11, 0.46, 4.75], "O180": [-1.67, 2.23, 3.51], "O157": [-0.61, -3.22, 3.86], "O84": [1.87, -3.37, 3.38], "O45": [-3.07, -3.71, 1.09], "O38": [-2.87, 0.16, 4.42], "O62": [4.92, -2.18, 0.56], "Si120": [0.83, -3.23, 4.63], "O63": [-4.72, -1.31, 3.09], "Si101": [0.48, -0.44, 5.99], "Si102": [-4.19, -0.81, 4.52], "O142": [-3.38, 5.29, -1.13], "O136": [-0.79, -0.72, 6.94], "La24": [-5.08, -5.14, 0.43]}, "top, those over 0.1 Å from the start": {"H197": [0.0, 0.0, 0.0], "H196": [-0.19, 0.51, 0.51], "O126": [-1.36, -2.0, -0.07], "La1": [0.08, -2.24, 1.6], "O166": [0.16, 2.18, 1.77], "O146": [-1.18, 2.06, -1.7], "La20": [-1.32, -0.32, -2.6], "O190": [-3.32, 0.85, 1.39], "O89": [-3.45, -0.23, -1.33], "La17": [-3.19, 2.09, -0.64], "La34": [-3.68, -1.39, 0.71], "O70": [-0.11, -4.4, 1.12], "La31": [-1.4, -4.28, -1.04], "Si107": [-1.47, 0.84, 4.31], "O185": [-0.02, 0.34, 4.65], "O180": [-1.65, 2.28, 3.76], "O45": [-3.17, -3.88, 1.2], "O38": [-2.72, -0.06, 4.39], "O62": [4.98, -2.09, 0.46], "O63": [-4.66, -1.43, 3.06], "Si101": [0.57, -0.53, 6.0], "Si102": [-4.17, -0.92, 4.47], "O142": [-3.38, 5.54, -1.24], "La24": [-4.93, -5.37, 0.42]}, "end, those over 0.1 Å from the start": {"H197": [0.34, 0.11, -0.19], "H196": [-0.22, 0.38, 0.23], "O126": [-1.38, -1.99, -0.06], "La1": [0.08, -2.24, 1.59], "O166": [0.14, 2.15, 1.76], "O146": [-1.19, 2.07, -1.7], "La20": [-1.31, -0.33, -2.58], "O190": [-3.32, 0.85, 1.39], "O89": [-3.45, -0.22, -1.33], "La17": [-3.19, 2.09, -0.64], "La34": [-3.68, -1.39, 0.71], "O70": [-0.11, -4.39, 1.11], "La31": [-1.41, -4.29, -1.04], "Si107": [-1.47, 0.84, 4.31], "O185": [-0.02, 0.34, 4.65], "O180": [-1.66, 2.28, 3.75], "O45": [-3.16, -3.88, 1.19], "O38": [-2.72, -0.06, 4.38], "O62": [4.99, -2.1, 0.46], "O63": [-4.66, -1.44, 3.05], "Si101": [0.56, -0.52, 6.0], "Si102": [-4.17, -0.92, 4.47], "O142": [-3.38, 5.54, -1.24], "La24": [-4.94, -5.36, 0.41]}}, "other_routes_in_r²SCAN": ["Its top lies 1.18 eV under the given one's, and in it H196–H197 doesn't change as named.", "Its end relaxed to quite another structure."], "run_times": ["r²SCAN relaxation in our DFT code (195 atoms): 94 s on 16 vCPUs (AMD EPYC).", "r²SCAN single point with a search for lower states in our DFT code, 4 runs (195 to 196 atoms): 114 to 250 s each on 16 vCPUs (AMD EPYC, Intel Xeon).", "sketches of the reaction's routes from a model of springs: 5 s on 2 vCPUs (Intel Xeon).", "searches for saddles and their ends with a learned potential, and not DFT (196 atoms): 30 s on one shared H100.", "r²SCAN single point in our DFT code, 7 runs (196 atoms): 32 to 227 s each on 16 vCPUs (AMD EPYC, Intel Xeon, Intel Xeon 6975P-C, Intel Xeon Platinum 8259CL).", "r²SCAN relaxation of a reaction's end in our DFT code, 15 runs (196 atoms): 120 to 876 s each on 16 vCPUs (AMD EPYC, AMD EPYC 9755, Intel Xeon).", "search of the reaction's routes with the learned potential PET-MAD (196 atoms): 1,219 s on 16 vCPUs (AMD EPYC).", "r²SCAN elastic band in our DFT code, 2 runs (196 atoms): 1,452 to 4,275 s each on 16 vCPUs (Intel Xeon).", "HSE06 relaxation in our DFT code (195 atoms): 438 s on 16 vCPUs (AMD EPYC).", "HSE06 single point with a search for lower states in our DFT code (195 atoms): 28 s on one H200.", "HSE06 relaxation of a reaction's end in our DFT code (196 atoms): 538 s on 16 vCPUs (AMD EPYC).", "HSE06 relaxation of a reaction's end in our DFT code (196 atoms): 21 s on one H100.", "HSE06 elastic band in our DFT code (196 atoms): 206 s on one H100.", "HSE06 single point with a search for lower states in our DFT code, 3 runs (196 atoms): 31 s each on one H100.", "HISS single point with a search for lower states in our DFT code, 3 runs (196 atoms): 45 s each on one H100.", "HISS single point with a search for lower states in our DFT code (195 atoms): 43 s on one H200.", "r²SCAN displacements of hydrogen in our DFT code, 3 runs (196 atoms): 194 to 746 s each on 16 vCPUs (AMD EPYC, Intel Xeon)."]}